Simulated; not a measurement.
{"formula": "Sr2FeTiO6", "space_group": "P4/mmm", "property": "magnetocrystalline anisotropy and orbital moments", "method": {"name": "r²SCAN with spin–orbit coupling, by second variation with a local stand-in for r²SCAN's exchange–correlation kernel in the spins' response", "program": "dft", "known_error": "On 20 ferromagnetic metals in our tests, given their measured structures and orders, it had the measured easy direction for 15 and the anisotropy constant within a factor of two for 10, but another order can reverse its sign."}, "notes": ["The finest k-mesh has 3,456 points, with 74 empty bands and a smearing of 0.1 eV.", "An element's sites are numbered as they come in the structure.", "The remaining notes are on the crystal's structure and ground state.", "r²SCAN+U can choose the wrong magnetic order, or give one to a crystal that really has none."], "caution": "The crystal's structure or ground state is in some doubt; see the notes after the results.", "values": {"anisotropy_constant_MJ_per_m3": null}, "structure": {"cell": {"a": 3.892, "c": 7.72}, "sites": [["Sr", "2g", 0, 0, 0.2445], ["Fe", "1c", 0.5, 0.5, 0], ["Ti", "1d", 0.5, 0.5, 0.5], ["O", "2e", 0, 0.5, 0.5], ["O", "2f", 0, 0.5, 0], ["O", "2h", 0.5, 0.5, 0.2469]], "relaxed_in": "r²SCAN+U (U = 2.5 eV on Fe and 1.4 eV on Ti)", "starting_structure": "a calculated one from the Materials Project"}, "ground_state": {"method": "r²SCAN+U", "program": "dft", "energy_above_hull_meV_per_atom": 10, "magnetic_order": "ferromagnetic"}, "notes_on_the_results": {"notes": ["None of the figures below is given as a value, since it is an oxide or a halide that comes out as a metal, which is often false and then spoils the anisotropy.", "Spin–orbit coupling is added to the collinear state by second variation. In r²SCAN the spin moments within atomic spheres are Fe 3.21, O2 0.12, O3 0.06 μB. This calculation leaves out the U, so its moments and gap differ from the ground state's. The net spin moment gives μ₀M = 0.39 T.", "The easy axis comes out as c. Spins at right angles to it, along a, cost 0.0370 meV per magnetic atom more, so K = 0.051 MJ/m³, to within about 0.012 from the k-points and their smearing.", "Orbital moments within atomic spheres, in second variation, with the spins along c and then along a, and positive where parallel to the atom's spin: Fe 0.014 and 0.007; O2 0.003 and 0.001 μB.", "The remaining notes are on the crystal's structure and ground state.", "The Fe ions lie on a symmetry axis and, by a rough count from the net moment, may have their d level partly filled, and no run started from a Jahn–Teller distortion that alternates from ion to ion. So r²SCAN+U could have missed a gap that needs such a distortion, or an order of the orbitals or charges.", "The crystal comes out as a metal with its U, which suits insulators: a U favours moments, and an order of charges or orbitals that would open a gap can be missed."]}, "run_times": {"this_property": ["r²SCAN single point with force-theorem magnetic anisotropy (10 atoms, 432 k-points, spin-polarised): 66 s on 4 vCPUs (AMD EPYC).", "r²SCAN single point with force-theorem magnetic anisotropy (10 atoms, 432 k-points, 3,456-point k-mesh for the non-self-consistent bands, spin-polarised): 59 s on 16 vCPUs (AMD EPYC).", "pymatgen, Ewald sums of magnetic dipoles: 1 s on 4 vCPUs (AMD EPYC).", "Together these used 20 vCPU-minutes."]}}